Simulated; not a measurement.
{"formula": "NaSn2As2", "space_group": "R-3m", "property": "one free layer's structure and bands, and the energy to peel it off the crystal", "method": {"name": "r²SCAN+rVV10", "program": "dft", "known_error": "In our tests its exfoliation energies lay within the wide scatter of measurements for three crystals and 35% under the one measurement for a fourth, and of gapless layers only graphene has been compared, whose work function it put 0.3 eV too low."}, "notes": ["The layer's values leave out spin–orbit coupling.", "The layer was relaxed with about 14 Å of vacuum between its images, keeping its symmetry, and wasn't tested for distortions or unstable vibrations. Its cell is converged to about 0.3% by its stress, with any steps made between relaxations in fixed cells.", "The space group and the ground state are the bulk crystal's, as are the sizes of the errors in the later notes, though their warnings about the method hold for the layer too."], "caution": "Some of these results are doubtful; see the notes after them.", "structure": {"free_layer": {"layer_group_in_its_standard_setting": "p-3m1", "cell": {"a": 4.067, "b": 4.067, "gamma": 120.0}, "columns": ["element", "x", "y", "height_Å"], "atoms": [["Na", 0.0, 0.0, 0.0], ["Sn", 0.3333, 0.6667, -3.264], ["Sn", 0.6667, 0.3333, 3.264], ["As", 0.6667, 0.3333, -1.942], ["As", 0.3333, 0.6667, 1.942]], "relaxed_in": "r²SCAN+rVV10"}, "bulk_crystal": {"cell": {"a": 4.011, "c": 27.405}, "sites": [["Na", "3a", 0, 0, 0], ["Sn", "6c", 0, 0, 0.211], ["As", "6c", 0, 0, 0.4063]], "relaxed_in": "r²SCAN+rVV10", "starting_structure": "a measured one from the Crystallography Open Database"}}, "values": {"exfoliation_energy_meV_per_Å2": 80.3, "exfoliation_energy_meV_per_atom": 224, "layer_band_gap_eV": 0.0, "layer_states_at_fermi_level_per_eV_per_atom": 0.83, "layer_work_function_eV": 4.9, "layer_magnetic_order": "none", "layer_thickness_between_outermost_nuclei_Å": 6.53, "layer_strain_when_freed_percent": 1.4, "layer_spacing_in_the_crystal_Å": 9.14, "shortest_contact_between_layers_Å": 3.35}, "ground_state": {"method": "r²SCAN+rVV10", "program": "dft", "energy_above_hull_meV_per_atom": 0, "magnetic_order": "none"}, "notes_on_the_results": {"notes": ["The shortest contact between the crystal's layers is Sn–Sn, which may be partly a chemical bond, unlike those in the van der Waals crystals of our tests."]}, "run_times": {"this_property": ["r²SCAN+rVV10 single point, 8 runs (5 atoms): from 10 s to 38 s (both of those: 1,568 k-points) on 4 vCPUs (AMD EPYC), summing to 2.5 min.", "r²SCAN+rVV10 single point (5 atoms, 1,568 k-points): 20 s on 16 vCPUs (AMD EPYC).", "r²SCAN+rVV10 relaxation in a fixed cell, 3 runs (5 atoms, 196 k-points, cell with vacuum): from 7 s to 9 s (both of those: 5 steps) on 16 vCPUs (AMD EPYC), summing to 25 s.", "r²SCAN+rVV10 single point with band energies (5 atoms, 196 k-points, bands at 102 k-points, cell with vacuum): 11 s on 16 vCPUs (AMD EPYC).", "Together these used 25 vCPU-minutes."]}}